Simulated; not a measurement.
{"formula": "La4Sn", "space_group": "Imma", "property": "plasma frequency and Fermi velocity", "method": {"name": "r²SCAN", "program": "The DFT code and BoltzTraP2 26.3.1", "known_error": "In our tests on 28 metals, its plasma frequencies missed the measured ones by 13% in the median and were mostly too high, most of all in the magnets Fe and FeSn, at 1.7 and 2.6 times the measured."}, "notes": ["BoltzTraP2 interpolated the bands from 6084 irreducible k-points. The sums over the Fermi surface are at 300 K, without spin–orbit coupling. The plasma frequency is Drude's, unscreened. All electrons are taken to have one mean free path λ, which isn't calculated. Correlations that make electrons heavier are left out."], "values": {"plasma_frequency_eV": 2.5, "rms_fermi_velocity_1e5_m_per_s": 2.57, "resistivity_times_mean_free_path_1e-16_ohm_m2": 21.9, "lowest_plasma_frequency_eV": 2.1, "highest_plasma_frequency_eV": 2.69, "resistivity_times_mean_free_path_along_best_axis_1e-16_ohm_m2": 19.0, "resistivity_times_mean_free_path_along_worst_axis_1e-16_ohm_m2": 28.6}, "structure": {"cell": {"a": 5.372, "b": 7.004, "c": 17.203}, "sites": [["La", "4a", 0, 0, 0], ["La", "4e", 0, 0.25, 0.4039], ["La", "8h", 0, 0.023, 0.7989], ["Sn", "4e", 0, 0.25, 0.6082]], "relaxed_in": "r²SCAN", "starting_structure": "a calculated one from the Alexandria database"}, "ground_state": {"method": "r²SCAN", "program": "dft", "energy_above_hull_meV_per_atom": 69, "magnetic_order": "none"}, "notes_on_the_results": {"notes": ["The plasma frequency is 2.69 eV along b, 2.67 along a and 2.10 along c, with a root mean square of 2.50. On their own k-mesh, these sums have 1.18 states per eV and atom at the Fermi level.", "The resistivity times λ is 19.0 × 10⁻¹⁶ Ω m² along b, 20.1 along a and 28.6 along c, with a harmonic mean of 21.9."]}, "run_times": {"this_property": ["r²SCAN single point with band energies, 15 runs (10 atoms, 144 k-points): from 8 s (bands at 48 k-points) to 94 s (bands at 1,521 k-points) on 16 vCPUs, summing to 11 min.", "BoltzTraP2, band interpolation and Boltzmann transport, 5 runs (10 atoms): from 4 s (8 bands, 48 irreducible k-points) to 29 s (9 bands, 2,155 irreducible k-points) on 4 vCPUs (AMD EPYC), summing to 47 s.", "BoltzTraP2, band interpolation and Boltzmann transport (10 atoms, 10 bands, 6,084 irreducible k-points): 2.9 min on 32 vCPUs (AMD EPYC).", "Together these used 4.5 vCPU-hours."]}}